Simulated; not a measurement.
{"formula": "BaSbSe3", "space_group": "P2_1/c", "property": "relaxed structure and formation energy", "method": {"name": "r²SCAN+rVV10", "program": "dft"}, "notes": ["A learned potential took the relaxation's first steps, and DFT finished it. No distortion of lower symmetry was looked for, except any that an order of spins or orbitals brings, so the crystal may be unstable against one.", "The values with spin–orbit coupling rest on a further run, with no atom moved. All the others leave it out.", "The hull is built from a list of measured and predicted phases of these elements, in the same method. Most of those were relaxed by a learned potential and then loosely by DFT, which in a few left the potential's cell as it was.", "A label such as Se1 counts that element's sites, in the structure's order.", "The formation energy is relative to bcc Ba, rhombohedral Sb and trigonal Se."], "caution": "Some of these results are doubtful; see the notes after them.", "structure": {"cell": {"a": 9.231, "b": 6.761, "c": 11.444, "beta": 121.85}, "sites": [["Ba", "4e", 0.1349, 0.2296, 0.1607], ["Sb", "4e", 0.414, 0.749, 0.404], ["Se", "4e", 0.0857, 0.7027, 0.1909], ["Se", "4e", 0.27, 0.0876, 0.4718], ["Se", "4e", 0.4483, 0.5933, 0.6271]], "relaxed_in": "r²SCAN+rVV10", "before_relaxation": {"source": "a calculated one from the Alexandria database", "space_group": "P2_1/c", "cell": {"a": 9.347, "b": 6.935, "c": 11.638, "beta": 122.3}, "sites": [["Ba", "4e", 0.1381, 0.2388, 0.1622], ["Sb", "4e", 0.4126, 0.747, 0.4057], ["Se", "4e", 0.0802, 0.7028, 0.1892], ["Se", "4e", 0.271, 0.0878, 0.4698], ["Se", "4e", 0.4502, 0.5903, 0.6282]]}}, "values": {"formation_energy_eV_per_atom": -1.059, "energy_above_hull_meV_per_atom": 106, "cohesive_energy_eV_per_atom": 3.68, "band_gap_eV": 0.0, "states_at_fermi_level_per_eV_per_atom": 0.06, "unenhanced_sommerfeld_coefficient_mJ_per_K2_per_mol_of_atoms": 0.13, "density_g_per_cm3": 5.43, "volume_Å3_per_atom": 30.33, "magnetic_order": "none", "formation_energy_with_spin_orbit_eV_per_atom": -1.055, "band_gap_with_spin_orbit_eV": 0.0, "states_at_fermi_level_with_spin_orbit_per_eV_per_atom": 0.06, "dimensions_of_bonding": 3, "is_polar": false, "nearest_neighbours_Å": {"Sb–Se": 2.62, "Ba–Se": 3.23}, "neighbours": {"Ba": "9 Se at 3.23 to 4.02 Å [1 more Se at 4.69 Å]", "Sb": "5 Se at 2.62 to 2.95 Å [1 more Se at 3.51 Å]", "Se1": "1 Sb at 2.73 Å, 1 Se at 2.90 Å (Sb–Se–Se 162°) and 4 Ba (2 at 3.27, 1 at 3.45 and 1 at 3.63 Å)", "Se2": "2 Sb at 2.72 and 2.95 Å, 1 Se at 2.90 Å and 3 Ba (1 at 3.23, 1 at 3.26 and 1 at 4.02 Å)", "Se3": "2 Sb at 2.62 and 2.75 Å (92° apart) and 2 Ba at 3.50 and 3.80 Å"}, "shortest_distances_of_other_pairs_Å": {"Sb–Sb": 3.87}, "lowest_mixture_of_other_formulas": [{"formula": "Ba4Sb4Se11", "space_group": "Pnnm", "share_of_atoms": 0.633, "formation_energy_eV_per_atom": -1.224, "structure_is_from": "the Materials Project"}, {"formula": "BaSb2Se4", "space_group": "P2_1/c", "share_of_atoms": 0.233, "formation_energy_eV_per_atom": -0.944, "structure_is_from": "the Materials Project"}, {"formula": "BaSe3", "space_group": "P-42_1m", "share_of_atoms": 0.133, "formation_energy_eV_per_atom": -1.266, "structure_is_from": "the Materials Project"}], "energy_above_that_mixture_meV_per_atom": 106}, "notes_on_the_results": {"notes": ["The states at the Fermi level are averaged over about 0.1 eV. Its bands overlap so little that this average may be what gives it most of them, so they and the Sommerfeld coefficient are only rough.", "Through its 9 Se, Ba shares faces with 3 Ba, edges with 3 Ba and 5 Sb, and corners with 4 Ba and 4 Sb. Through its 5 Se, Sb shares edges with 5 Ba and 2 Sb, and corners with 4 Ba.", "Another structure of this formula, one from Alexandria in space group P2_12_12_1, lies 102 meV per atom below the crystal. That structure has a formation energy of −1.160 eV per atom and 30.2 Å³ per atom, and is listed with 40 atoms in its primitive cell. On its own mesh of k-points, that structure's gap is 0.9 eV in r²SCAN+rVV10 (a full calculation, which looks between those k-points, may find it up to 1 eV narrower, or closed).", "No moments survive from a start with parallel spins.", "It has no gap, as the valence and conduction bands overlap, by at least 0.05 eV.", "With spin–orbit coupling it has no gap, as the valence and conduction bands overlap by at least 0.06 eV. Without it there is none, as they overlap by at least 0.05 eV. The two overlaps come from different k-points, so a change in them needn't all be the coupling's.", "Its bands, in r²SCAN+rVV10, touch or overlap only slightly, and that functional can close a real gap."], "on_the_method": {"known_error": "On compounds with a large volume per atom in our tests, it missed measured formation enthalpies by 0.06 eV per atom and volumes by 1.7% on average. Its competing phases and elements may have used any of our builds. Put on one zero, their energies agreed within 0.13 meV per atom in nine of ten, but about one magnetic run in fifty ended in another state."}}, "run_times": {"relaxation_and_ground_state": ["The learned potential PET-MAD, first guess at the structure, which DFT may not use (20 atoms): 11 s on 4 vCPUs (Intel Xeon).", "r²SCAN+rVV10 single point, 3 runs (20 atoms): from 13 s (24 k-points, spin-polarised, light settings) to 30 s (18 k-points, spin-polarised) on 16 vCPUs (Intel Xeon), summing to 62 s.", "r²SCAN+rVV10 single point (20 atoms, 24 k-points, light settings): 20 s on 4 vCPUs (Intel Xeon).", "r²SCAN+rVV10 relaxation (20 atoms, 36 k-points, 7 steps): 39 s on 16 vCPUs (Intel Xeon).", "r²SCAN+rVV10 single point with band energies, 3 runs (20 atoms, 36 k-points): from 18 s (bands at 101 k-points) to 33 s (bands at 40 k-points) on 16 vCPUs, summing to 78 s.", "r²SCAN+rVV10 single point with density of states (20 atoms, 36 k-points, 288-point k-mesh for the density of states): 70 s on 16 vCPUs (Intel Xeon).", "r²SCAN+rVV10+SOC single point with density of states (20 atoms, 36 k-points, 288-point k-mesh for the density of states): 30 min on 16 vCPUs (Intel Xeon).", "r²SCAN+rVV10+SOC single point with band energies (20 atoms, 36 k-points, bands at 14 k-points): 22 s on 16 vCPUs (AMD EPYC).", "Together these used 9.3 vCPU-hours."]}}